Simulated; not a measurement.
{"material": "amorphous SiO₂/largely crystalline HfO₂ with an oxide layer of U, at 10.9×10¹⁴ cations/cm²", "family": "thinner and thicker dipole layers between amorphous silica and largely crystalline hafnia", "design": {"dopant": "U", "codopant": null, "share": 50, "cations": 12}, "added_cations_1e14_per_cm2": {"U": 10.88}, "method": "Learned potentials made this structure. NEP89 quenched the two films, and PET-MAD relaxed them, and then, with every mass set to 25 u, melted the middle of the stack at 5000 K, held it at 3200 K for 4.5 ps, cooled it to 1400 K in 9 ps and then to 100 K, and relaxed it. r²SCAN at 500 eV (PAW, Γ point, dipole correction) then relaxed it for up to 12 steps, towards 0.12 eV/Å. Atoms tagged 0 stayed where the potentials put them, and those tagged 2 moved as one body. The undoped stacks' and crystalline oxides' values were calculated beforehand in the DFT code, with the same PAW files. A threshold shift is the vacuum step of a blank, which is the same stack with a layer of HfO₂, less this stack's. The blank's layer has as many cations as this one. What HSE06 adds to the blank is taken from a blank with eight. No cell was tested for whether bonds still join the silica to the hafnia.", "check_against_measurements": "At this dose the method failed its check. With La, Al and Y, mean shifts from the blank were 0.37 V off, where predicting no shift gives 0.29, though the three came out in the measured order. From the stack with no layer, which wasn't the check's zero, they were 0.20 V off. The measured values were interpolated or scaled from other doses, and the other elements and quantities are unchecked at this one. No measured shift was compared for U.", "limits": "There is no silicon channel, gate metal or fixed charge, and the layer was put at the interface by hand. The potentials have no explicit long-range electrostatics. PET-MAD's energies favour large dipoles more than r²SCAN's do, so it probably exaggerates differences between layers. The slab's free faces can set its gap. The melt's height is fixed by an assumed volume for each oxide, which the added thickness mostly repeats.", "note": "This is one small glass. Its step scatters from glass to glass by 0.6 to 1.2 V, depending on the layer, so only the mean of many is a prediction. A state's shares are as the DFT code divides it among the atoms, and another division would give other shares.", "zero_of_the_shifts": "The blank only adds HfO₂ to HfO₂, which should shift nothing, yet its vacuum step lies 0.41 ± 0.05 V from that of the stack with no layer, for an unknown cause. So the zero of these shifts is unsure by about that much, and those from the blank were mostly more negative than the measured ones. This layer's mean shift is negative from the blank and positive from the stack with no layer, so the calculation doesn't show which way it moves a threshold.", "threshold_shift_of_all_cells_V": {"mean": -0.301, "standard_error": 0.068, "cells": 117, "mean_from_the_stack_with_no_layer": 0.096}, "r2SCAN": {"vacuum_step_hafnia_less_silica_eV": -2.353, "slab_gap_eV": 1.223, "highest_filled_state_shares": {"Si": 0.02, "O": 0.74, "Hf": 0.0, "U": 0.25}, "lowest_empty_state_shares": {"Si": 0.0, "O": 0.1, "Hf": 0.01, "U": 0.89}, "threshold_shift_V": 0.591, "largest_force_left_eV_per_angstrom": 1.857, "dopants": {"U": {"effective_coordination_number": 3.89, "oxygen_bond_angstrom": 1.964, "share_of_its_oxygens_on_Si": 0.15, "share_of_its_oxygens_on_Hf": 0.45}}, "Si_O_Si_bridges": 44, "oxygens_on_one_Si": 8, "O_O_bonds": 0}, "structure_from_the_learned_potentials": {"cell_angstrom": [10.5, 10.5, 32.0], "elements": "Si O O Si O O O O O O O O O O Si O O O O Si O Si O Si O O O Si O O Si O Si Si O O O O O Si O O Si Si Si Si Si O O O O O O Si Si O O O Si Si Si Si O O O O O O Si Si O O O O Hf O O Hf Hf O O Hf O O O O O Hf Hf O O Hf Hf O O Hf O O O O O Hf O O O Hf Hf Hf O O Hf O O O Hf O O O O O O O O Hf O Hf Hf Hf Hf O O O O O O O O Hf Hf Hf Hf O O O O U O O U O O U U O O U O U O U O U U O O O O O O O O U O O O O O O O O O O U O O O O O O O O U", "tags": "100111110011010010000000101011011001100100010100000110010011110011111001221221222221111112221121211121212221121212221122112211212111221212221111111111111111111111111111111111111111111111111111", "positions_angstrom": [[4.58, 5.287, 9.401], [6.033, 1.217, 6.049], [3.886, 8.082, 8.365], [4.431, 2.542, 10.624], [8.024, 0.231, 17.541], [1.546, 6.1, 11.571], [10.226, 0.219, 9.65], [9.094, 4.409, 11.844], [4.447, 2.524, 7.776], [1.002, 2.716, 5.012], [0.4, 7.993, 17.824], [7.851, 2.158, 11.208], [8.086, 0.843, 7.735], [1.536, 7.591, 9.499], [3.244, 1.565, 8.305], [6.092, 9.52, 7.581], [2.944, 5.283, 9.437], [9.304, 9.105, 7.784], [6.905, 5.936, 5.778], [1.547, 9.244, 5.616], [5.449, 5.414, 8.028], [9.769, 4.477, 8.245], [0.288, 3.91, 7.145], [2.596, 6.413, 5.739], [5.579, 1.433, 10.388], [10.462, 9.365, 5.337], [7.737, 10.262, 9.916], [6.982, 0.121, 6.751], [6.876, 5.968, 12.108], [5.064, 3.917, 10.076], [2.14, 1.703, 5.627], [0.042, 0.27, 17.377], [5.391, 6.509, 11.926], [4.805, 9.402, 8.552], [7.857, 9.764, 5.683], [9.003, 3.463, 9.245], [3.937, 10.351, 12.246], [8.753, 5.523, 7.555], [1.642, 5.239, 5.141], [3.858, 4.012, 13.268], [5.622, 3.816, 5.877], [9.032, 7.354, 5.72], [8.516, 5.862, 5.991], [7.007, 0.816, 10.921], [4.952, 2.414, 6.225], [0.006, 0.669, 11.237], [9.152, 8.893, 6.149], [4.192, 6.049, 5.72], [2.104, 0.169, 5.075], [2.278, 7.878, 5.034], [9.487, 4.816, 5.13], [3.08, 2.037, 9.832], [5.704, 0.528, 18.097], [5.515, 5.344, 6.392], [2.284, 7.912, 8.116], [5.166, 9.325, 10.119], [2.138, 6.531, 7.294], [2.01, 1.713, 7.263], [8.901, 10.355, 8.787], [2.465, 10.209, 12.921], [1.556, 6.002, 9.932], [9.109, 3.131, 10.865], [3.814, 0.082, 8.143], [1.738, 9.137, 7.22], [0.259, 5.28, 9.317], [9.368, 0.133, 12.256], [5.038, 6.497, 10.36], [2.354, 4.43, 13.669], [5.179, 9.49, 11.737], [0.465, 4.179, 5.555], [3.65, 2.209, 5.278], [2.273, 8.569, 13.05], [7.177, 10.006, 26.921], [1.929, 2.994, 26.939], [4.526, 9.834, 21.449], [1.929, 9.999, 26.926], [4.372, 6.492, 26.988], [2.003, 8.196, 22.802], [5.801, 2.995, 25.447], [9.616, 2.998, 26.985], [7.176, 3.002, 26.915], [0.556, 10.0, 25.455], [9.618, 6.502, 26.978], [9.836, 4.863, 19.426], [5.177, 5.798, 15.664], [9.049, 4.406, 21.844], [6.517, 3.003, 23.143], [10.054, 10.185, 21.589], [10.006, 2.968, 20.717], [1.929, 6.502, 26.937], [4.372, 2.989, 26.982], [0.558, 3.001, 25.464], [10.05, 6.288, 21.225], [1.147, 9.814, 19.743], [9.942, 4.749, 25.169], [7.34, 1.051, 19.325], [1.965, 8.247, 24.975], [0.771, 10.169, 23.288], [3.238, 9.876, 23.079], [8.885, 1.583, 21.765], [7.213, 8.249, 24.97], [7.249, 4.908, 22.7], [9.94, 8.251, 25.163], [0.709, 6.29, 23.183], [1.968, 4.752, 24.982], [8.471, 8.25, 26.552], [3.221, 1.242, 26.56], [2.447, 1.297, 19.536], [1.704, 2.766, 16.057], [7.215, 4.757, 24.966], [7.21, 1.096, 22.779], [4.372, 9.992, 26.985], [2.754, 0.852, 17.579], [9.618, 10.0, 26.978], [8.468, 1.25, 26.549], [7.212, 1.25, 24.963], [6.92, 8.455, 18.285], [6.082, 6.487, 23.407], [9.94, 1.253, 25.165], [4.685, 1.243, 25.163], [2.452, 5.209, 17.56], [3.123, 8.298, 21.134], [4.69, 4.746, 25.172], [3.221, 8.242, 26.561], [8.869, 10.057, 19.873], [7.115, 8.194, 22.855], [8.468, 4.749, 26.552], [2.224, 1.279, 22.884], [5.803, 9.995, 25.452], [0.904, 3.005, 23.355], [5.915, 9.976, 23.301], [6.162, 2.791, 19.436], [1.965, 1.254, 24.975], [4.689, 8.243, 25.17], [1.196, 6.655, 19.819], [7.178, 6.501, 26.931], [0.91, 1.393, 21.202], [0.559, 6.5, 25.46], [5.807, 6.496, 25.458], [3.224, 4.743, 26.565], [6.819, 6.938, 19.65], [3.923, 5.675, 19.863], [4.627, 3.367, 14.525], [8.828, 2.345, 19.174], [7.285, 10.459, 14.778], [10.032, 2.094, 17.008], [8.447, 6.771, 22.436], [3.392, 3.115, 22.958], [2.378, 8.508, 19.014], [8.736, 8.576, 16.232], [1.06, 4.455, 21.085], [2.039, 6.554, 13.514], [0.998, 4.973, 18.529], [9.557, 1.495, 15.208], [8.454, 9.782, 22.748], [4.932, 4.225, 19.42], [10.032, 3.995, 16.94], [6.171, 4.39, 16.085], [1.449, 0.201, 11.748], [5.971, 9.734, 16.767], [10.467, 2.298, 11.15], [9.232, 9.002, 18.038], [3.321, 1.886, 15.849], [5.176, 8.021, 12.436], [6.525, 10.33, 12.127], [3.953, 2.88, 12.122], [3.205, 3.107, 19.663], [0.801, 2.649, 18.875], [3.504, 1.119, 21.332], [6.305, 0.595, 21.034], [10.428, 6.123, 13.941], [8.636, 5.994, 13.162], [6.444, 5.295, 20.927], [5.708, 8.42, 15.626], [3.79, 10.057, 19.502], [4.378, 5.523, 12.764], [8.768, 7.176, 19.76], [6.066, 8.265, 21.099], [8.338, 7.894, 13.472], [0.243, 8.254, 21.68], [7.266, 3.006, 16.558], [4.835, 0.761, 15.616], [2.227, 4.687, 22.822], [3.182, 6.401, 22.945], [3.677, 7.778, 18.007], [2.392, 6.861, 15.238], [2.443, 0.623, 14.26], [4.592, 3.384, 17.214], [7.697, 5.06, 14.699], [0.145, 9.331, 14.308], [6.29, 5.532, 18.282], [8.973, 9.926, 14.29]]}, "structure_after_r2SCAN": {"cell_angstrom": [10.5, 10.5, 32.0], "elements": "Si O O Si O O O O O O O O O O Si O O O O Si O Si O Si O O O Si O O Si O Si Si O O O O O Si O O Si Si Si Si Si O O O O O O Si Si O O O Si Si Si Si O O O O O O Si Si O O O O Hf O O Hf Hf O O Hf O O O O O Hf Hf O O Hf Hf O O Hf O O O O O Hf O O O Hf Hf Hf O O Hf O O O Hf O O O O O O O O Hf O Hf Hf Hf Hf O O O O O O O O Hf Hf Hf Hf O O O O U O O U O O U U O O U O U O U O U U O O O O O O O O U O O O O O O O O O O U O O O O O O O O U", "tags": "100111110011010010000000101011011001100100010100000110010011110011111001221221222221111112221121211121212221121212221122112211212111221212221111111111111111111111111111111111111111111111111111", "positions_angstrom": [[4.615, 5.261, 9.42], [6.033, 1.217, 6.049], [3.886, 8.082, 8.365], [4.396, 2.52, 10.634], [7.834, -0.749, 17.274], [1.439, 5.976, 11.552], [10.248, 0.256, 9.582], [9.069, 4.471, 11.694], [4.447, 2.524, 7.776], [1.002, 2.716, 5.012], [0.215, 7.117, 17.551], [7.875, 2.123, 11.219], [8.086, 0.843, 7.735], [1.541, 7.587, 9.508], [3.244, 1.565, 8.305], [6.092, 9.52, 7.581], [2.979, 5.316, 9.476], [9.304, 9.105, 7.784], [6.905, 5.936, 5.778], [1.547, 9.244, 5.616], [5.449, 5.414, 8.028], [9.769, 4.477, 8.245], [0.288, 3.91, 7.145], [2.596, 6.413, 5.739], [5.553, 1.402, 10.476], [10.462, 9.365, 5.337], [7.752, 10.266, 9.904], [6.982, 0.121, 6.751], [6.633, 5.546, 12.474], [5.058, 3.852, 10.038], [2.14, 1.703, 5.627], [-0.143, -0.533, 17.016], [5.362, 6.374, 12.045], [4.805, 9.402, 8.552], [7.857, 9.764, 5.683], [9.049, 3.402, 9.22], [4.02, 10.235, 12.255], [8.753, 5.523, 7.555], [1.642, 5.239, 5.141], [3.765, 3.956, 13.32], [5.622, 3.816, 5.877], [9.032, 7.354, 5.72], [8.516, 5.862, 5.991], [7.013, 0.8, 10.915], [4.952, 2.414, 6.225], [0.06, 0.618, 11.168], [9.152, 8.893, 6.149], [4.192, 6.049, 5.72], [2.104, 0.169, 5.075], [2.278, 7.878, 5.034], [9.487, 4.816, 5.13], [3.057, 2.011, 9.833], [5.568, -0.486, 17.992], [5.515, 5.344, 6.392], [2.284, 7.912, 8.116], [5.215, 9.279, 10.109], [2.138, 6.531, 7.294], [2.01, 1.713, 7.263], [8.906, 10.36, 8.766], [2.506, 9.984, 12.76], [1.552, 5.996, 9.915], [9.125, 3.109, 10.845], [3.814, 0.082, 8.143], [1.738, 9.137, 7.22], [0.271, 5.278, 9.288], [9.449, -0.041, 12.151], [5.148, 6.372, 10.459], [2.281, 4.331, 13.799], [5.28, 9.395, 11.721], [0.465, 4.179, 5.555], [3.65, 2.209, 5.278], [2.417, 8.361, 12.853], [7.016, 9.058, 26.657], [1.768, 2.046, 26.674], [4.406, 8.936, 21.192], [1.769, 9.051, 26.662], [4.212, 5.544, 26.723], [1.858, 7.253, 22.52], [5.641, 2.047, 25.183], [9.456, 2.05, 26.72], [7.016, 2.054, 26.65], [0.396, 9.052, 25.19], [9.458, 5.554, 26.714], [9.8, 3.969, 19.196], [5.987, 5.202, 15.474], [8.898, 3.482, 21.567], [6.403, 2.059, 22.885], [9.917, 9.242, 21.273], [9.832, 2.066, 20.423], [1.768, 5.554, 26.673], [4.212, 2.041, 26.718], [0.398, 2.053, 25.199], [9.85, 5.373, 20.921], [1.074, 8.974, 19.351], [9.781, 3.801, 24.905], [7.253, 0.119, 19.13], [1.804, 7.299, 24.711], [0.62, 9.222, 23.005], [3.084, 8.946, 22.775], [8.654, 0.647, 21.358], [7.053, 7.301, 24.706], [7.118, 3.979, 22.456], [9.779, 7.303, 24.899], [0.59, 5.363, 22.915], [1.808, 3.804, 24.718], [8.311, 7.302, 26.288], [3.06, 0.294, 26.296], [2.366, 0.528, 19.307], [1.71, 2.257, 16.103], [7.054, 3.809, 24.702], [7.069, 0.147, 22.516], [4.211, 9.044, 26.721], [2.826, 0.27, 17.366], [9.457, 9.052, 26.714], [8.307, 0.302, 26.285], [7.051, 0.302, 24.699], [6.766, 7.408, 17.818], [5.935, 5.554, 23.135], [9.78, 0.305, 24.901], [4.525, 0.295, 24.899], [2.304, 4.741, 17.366], [3.002, 7.354, 20.826], [4.53, 3.798, 24.908], [3.06, 7.294, 26.296], [8.735, 9.106, 19.562], [6.983, 7.243, 22.58], [8.308, 3.801, 26.288], [2.061, 0.344, 22.625], [5.642, 9.047, 25.188], [0.735, 2.082, 23.08], [5.769, 9.029, 23.042], [5.99, 1.792, 19.341], [1.804, 0.306, 24.711], [4.528, 7.295, 24.905], [1.183, 5.748, 19.537], [7.018, 5.553, 26.667], [0.758, 0.475, 20.947], [0.399, 5.552, 25.196], [5.647, 5.548, 25.193], [3.063, 3.795, 26.301], [6.617, 6.071, 19.298], [4.406, 5.216, 19.208], [4.582, 3.15, 14.484], [8.697, 1.454, 18.83], [7.244, 9.693, 14.649], [9.886, 1.342, 16.728], [8.345, 5.816, 22.28], [3.226, 2.182, 22.803], [2.357, 7.584, 18.728], [8.718, 7.711, 15.755], [0.939, 3.519, 20.843], [1.826, 6.45, 13.472], [1.088, 3.979, 18.377], [9.546, 0.846, 14.899], [8.325, 8.852, 22.446], [4.97, 3.391, 19.092], [9.945, 3.224, 16.761], [6.501, 3.574, 15.905], [1.508, 0.088, 11.632], [5.692, 8.891, 16.506], [10.461, 2.246, 11.219], [9.118, 8.17, 17.608], [3.333, 1.409, 15.709], [5.373, 7.935, 12.43], [6.605, 10.272, 12.123], [3.849, 2.912, 12.096], [2.996, 2.522, 19.375], [0.68, 1.757, 18.656], [3.406, 0.296, 21.089], [6.156, -0.371, 20.795], [10.302, 5.843, 14.046], [8.441, 5.585, 13.439], [6.308, 4.342, 20.68], [5.405, 7.785, 15.178], [3.597, 9.183, 19.287], [4.174, 5.533, 12.841], [8.534, 6.249, 19.62], [5.926, 7.358, 20.822], [8.425, 7.449, 12.8], [0.14, 7.329, 21.352], [7.321, 1.968, 16.326], [4.813, 0.247, 15.445], [2.065, 3.748, 22.584], [3.048, 5.463, 22.638], [3.695, 7.455, 17.456], [2.219, 6.822, 15.168], [2.348, 0.285, 14.174], [4.678, 2.731, 17.064], [8.15, 3.946, 14.498], [0.111, 8.739, 13.904], [6.605, 4.376, 18.019], [8.905, 9.339, 13.926]]}, "run_times": ["melt and quench of 2 cells with the learned potential PET-MAD, 64 runs (192 atoms): 3,184 to 7,906 s each on 4 vCPUs (AMD EPYC, Intel Xeon).", "r²SCAN relaxation, 128 runs (192 atoms): 1,016 to 10,690 s each on 16 vCPUs (AMD EPYC, Intel Xeon).", "HSE06 single point, 4 runs (192 atoms): 844 to 1,442 s each on 16 vCPUs (AMD EPYC)."]}